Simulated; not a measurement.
{"formula": "Gd3Ni5Al19", "space_group": "Cmcm", "property": "plasma frequency and Fermi velocity", "method": {"name": "r²SCAN", "program": "The DFT code and BoltzTraP2 26.3.1", "known_error": "In our tests on 28 metals, its plasma frequencies missed the measured ones by 13% in the median and were mostly too high, most of all in the magnets Fe and FeSn, at 1.7 and 2.6 times the measured."}, "notes": ["BoltzTraP2 interpolated the bands from 1152 irreducible k-points. The sums over the Fermi surface are at 300 K, without spin–orbit coupling. The plasma frequency is Drude's, unscreened. All electrons are taken to have one mean free path λ, which isn't calculated. Correlations that make electrons heavier are left out.", "These are the figures of the magnetic order that is given, and can change much with that order.", "The remaining notes are on the crystal's structure and ground state.", "r²SCAN can choose the wrong magnetic order in a metal."], "caution": "The crystal's structure or ground state is in some doubt; see the notes after the results.", "structure": {"cell": {"a": 4.062, "b": 15.912, "c": 26.913}, "sites": [["Gd", "4c", 0, 0.1113, 0.25], ["Gd", "8f", 0, 0.3333, 0.1351], ["Ni", "4c", 0, 0.4536, 0.25], ["Ni", "8f", 0, 0.1592, 0.542], ["Ni", "8f", 0, 0.4467, 0.5835], ["Al", "4c", 0, 0.3059, 0.25], ["Al", "8f", 0, 0.036, 0.6001], ["Al", "8f", 0, 0.0787, 0.7018], ["Al", "8f", 0, 0.0965, 0.0375], ["Al", "8f", 0, 0.1292, 0.135], ["Al", "8f", 0, 0.2659, 0.0283], ["Al", "8f", 0, 0.2779, 0.693], ["Al", "8f", 0, 0.292, 0.5879], ["Al", "8f", 0, 0.432, 0.0305], ["Al", "8f", 0, 0.4659, 0.6735]], "relaxed_in": "r²SCAN", "starting_structure": "a measured one from the Crystallography Open Database"}, "values": {"plasma_frequency_eV": 2.52, "rms_fermi_velocity_1e5_m_per_s": 4.0, "resistivity_times_mean_free_path_1e-16_ohm_m2": 33.6, "lowest_plasma_frequency_eV": 1.6, "highest_plasma_frequency_eV": 3.56, "resistivity_times_mean_free_path_along_best_axis_1e-16_ohm_m2": 17.9, "resistivity_times_mean_free_path_along_worst_axis_1e-16_ohm_m2": 71.1}, "ground_state": {"method": "r²SCAN", "program": "dft", "energy_above_hull_meV_per_atom": 4, "magnetic_order": "antiferromagnetic", "kind_of_order_is_decided_in_this_method": false}, "notes_on_the_results": {"notes": ["The plasma frequency is 3.56 eV along a, 1.98 along b and 1.60 along c, with a root mean square of 2.52. On their own k-mesh, these sums have 0.25 states per eV and atom at the Fermi level.", "The resistivity times λ is 17.9 × 10⁻¹⁶ Ω m² along a, 52.2 along b and 71.1 along c, with a harmonic mean of 33.6.", "The remaining notes are on the crystal's structure and ground state.", "The magnetic order is undecided, since the lowest states are too close to rank with confidence."]}, "run_times": {"this_property": ["r²SCAN single point with band energies, 44 runs (108 atoms, 48 k-points, spin-polarised): from 2.7 min (bands at 20 k-points) to 21 min (bands at 80 k-points) on 16 vCPUs, summing to 5.4 h.", "BoltzTraP2, band interpolation and Boltzmann transport, 6 runs (108 atoms): from 3 s (66 bands, 20 irreducible k-points) to 22 s (68 bands, 1,152 irreducible k-points) on 4 vCPUs, summing to 46 s.", "Together these used 86 vCPU-hours."]}}